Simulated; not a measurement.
{"material": "amorphous Sc₀.₈Zr₀.₂O₁.₆ on monolayer WSe₂", "family": "amorphous insulators on monolayer channels", "design": {"channel": "WSe2", "host": "Sc", "guest": "Zr", "share": 0.2, "nitrogen": 0}, "what": "one periodic stack of amorphous Sc₀.₈Zr₀.₂O₁.₆ and monolayer WSe₂, with two interfaces", "formula": "Sc40W12Zr10H8O84Se24", "method": "A stack is periodic, with one perfect trigonal prismatic sheet of 12 formula units between the two faces of a film of the insulator. The film was melted and quenched alone by the learned potential PET-MAD, with every mass set to 25 u, and four hydrogens on each face, which extra anions balance (two H₂O in an oxide). Restraints kept it within 21 Å, the anions apart, and each hydrogen on an anion near its face. That potential, with D3's dispersion, laid the sheet on the film and set the stack's height. Then r²SCAN+rVV10 relaxed its atoms for up to about eight steps at Γ, and r²SCAN at one other k-point lined up the sheet and the film's middle by the potentials at their atoms. The insulator's edges are medians over 6 cells of the glass alone, which PET-MAD quenched and r²SCAN relaxed. They are from PBE0 with 1/ε∞ of exact exchange, in one snapshot of PET-MAD's zero-point and 300 K vibrations. The sheet is cut from the 2H crystal, as r²SCAN+rVV10 relaxes that. Its edges are the free sheet's in HSE06, each moved as spin–orbit coupling moves r²SCAN's. The code is our DFT code, but for the crystal, the spin–orbit shifts and the glass's ε∞, which are VASP's.", "check_against_measurements": {"summary": "This method failed its check, against 20 barriers for holes by photoemission on MoS₂ and WS₂ of one or more layers. A change of insulator was 1.31 eV off (root mean square), where 0.5 was allowed and predicting no change gives 1.28. The values were 1.0 eV off, and the worst, one each of TiO₂ and ZnO, 2.5 eV. Three changes of channel on silica were 0.95 eV off, against 0.57. Six conduction edges by internal photoemission were from 0.4 eV too low to 1.4 eV too high. These figures are from before hydrogen was tethered to the anions in the melt. The channel's gap, which the barrier for electrons subtracts, is unchecked, as are the density, the permittivity and the bonds.", "properties": {}}, "caveats": ["The barriers rest on the dipoles of the film's faces, which the potential and the assumed amount of hydrogen set, and the standard errors leave that out. The potential feels no long-range field, and nothing keeps a film unpolarised. So a stack's barriers are for the film's middle, between faces whose own can differ by 2 eV. An insulator that is grown on a sheet may meet it quite differently, and its screening of the sheet's gap isn't included.", "A stack has a gap if r²SCAN gives it over 0.3 eV at its one k-point. The others are averaged in, and the mean is unsound if they are the majority.", "By our own rule, a cell is partly crystallised if its cations' strongest Bragg peak is over half a perfect crystal's. Glassy ones have 0.15 to 0.4 of it, and some lie between.", "The hybrid's gaps of these glasses can miss those of real films by about 2 eV either way. Silica's is 9.9 eV against a measured 8.9 (Afanas'ev and Stesmans, 2000).", "The quick quench leaves defects in some films, such as molecules of water, or silicon with under four anions."], "this_stack": {"electron_barrier_ev": 1.975, "hole_barrier_ev": 2.01, "r2scan_gap_at_one_k_point_ev": 2.195}, "mean_of_all_stacks": {"electron_barrier_ev": 1.737, "hole_barrier_ev": 2.249, "percent_with_a_gap": 100.0}, "partly_crystallised": false, "strongest_bragg_peak_of_the_cations": 0.31, "closest_pair_across_without_hydrogen": {"atoms": "Se–O", "angstrom": 2.93}, "hydrogens_on_no_anion": 0, "quench_ps": 14.7, "structure_from_learned_potential": {"lattice_angstrom": [[11.424, 0.0, 0.0], [-5.712, 9.894, 0.0], [0.0, 0.0, 23.673]], "sites_fractional": [["W", 0.1292, 0.6787, 0.0567], ["Se", 0.7987, 0.347, 0.9856], ["Se", 0.7951, 0.3454, 0.126], ["W", 0.2945, 0.0129, 0.0538], ["Se", 0.9645, 0.6796, 0.9859], ["Se", 0.9631, 0.6795, 0.1267], ["W", 0.1289, 0.1793, 0.0567], ["Se", 0.7967, 0.8459, 0.9861], ["Se", 0.7975, 0.8462, 0.127], ["W", 0.2966, 0.5129, 0.0573], ["Se", 0.9629, 0.1792, 0.9863], ["Se", 0.9629, 0.1792, 0.1272], ["W", 0.4656, 0.8461, 0.0563], ["Se", 0.1307, 0.5127, 0.9865], ["Se", 0.1299, 0.5129, 0.1274], ["W", 0.4623, 0.3483, 0.0546], ["Se", 0.1278, 0.013, 0.9849], ["Se", 0.131, 0.0131, 0.126], ["W", 0.6308, 0.6795, 0.0568], ["Se", 0.2931, 0.3466, 0.9869], ["Se", 0.297, 0.3457, 0.1269], ["W", 0.797, 0.0125, 0.0566], ["Se", 0.4637, 0.6781, 0.9865], ["Se", 0.4641, 0.6799, 0.1275], ["W", 0.631, 0.1793, 0.0548], ["Se", 0.2975, 0.8447, 0.9862], ["Se", 0.2981, 0.8489, 0.1252], ["W", 0.7973, 0.5135, 0.056], ["Se", 0.4638, 0.1806, 0.9842], ["Se", 0.4614, 0.1801, 0.122], ["W", 0.9634, 0.846, 0.0562], ["Se", 0.6315, 0.5145, 0.9854], ["Se", 0.6295, 0.5112, 0.1263], ["W", 0.9635, 0.3459, 0.0568], ["Se", 0.6312, 0.0118, 0.9855], ["Se", 0.6303, 0.0144, 0.1265], ["O", 0.6998, 0.9395, 0.2869], ["O", 0.1821, 0.7207, 0.7437], ["Zr", 0.3737, 0.363, 0.3896], ["O", 0.7849, 0.3611, 0.4487], ["Zr", 0.468, 0.6182, 0.6449], ["O", 0.3961, 0.7366, 0.6855], ["Sc", 0.2954, 0.8997, 0.7887], ["Sc", 0.4486, 0.9383, 0.6605], ["O", 0.5168, 0.1777, 0.2321], ["O", 0.6225, 0.2213, 0.8231], ["Sc", 0.7755, 0.6323, 0.3473], ["O", 0.3582, 0.2578, 0.581], ["O", 0.6236, 0.3893, 0.7166], ["O", 0.6552, 0.7741, 0.655], ["Sc", 0.7661, 0.9275, 0.7168], ["O", 0.1686, 0.3414, 0.5317], ["O", 0.0833, 0.6412, 0.2531], ["O", 0.1115, 0.2283, 0.7886], ["O", 0.0851, 0.0908, 0.5866], ["O", 0.6336, 0.5936, 0.4927], ["O", 0.4031, 0.038, 0.3289], ["O", 0.7652, 0.1027, 0.5694], ["O", 0.4203, 0.3481, 0.8893], ["O", 0.6428, 0.0106, 0.6859], ["O", 0.1243, 0.5024, 0.4527], ["Zr", 0.1245, 0.9895, 0.6493], ["Sc", 0.9577, 0.2594, 0.7633], ["O", 0.5836, 0.2203, 0.6351], ["Sc", 0.2757, 0.3962, 0.753], ["Sc", 0.3109, 0.6592, 0.4092], ["O", 0.7806, 0.2692, 0.727], ["O", 0.1376, 0.4654, 0.7545], ["O", 0.9629, 0.632, 0.3511], ["O", 0.8321, 0.8462, 0.5506], ["O", 0.6122, 0.359, 0.542], ["O", 0.8385, 0.3748, 0.5942], ["O", 0.196, 0.9447, 0.2585], ["Sc", 0.378, 0.9895, 0.2382], ["O", 0.2049, 0.74, 0.8531], ["O", 0.2256, 0.687, 0.343], ["Zr", 0.4073, 0.0743, 0.4174], ["Sc", 0.1343, 0.266, 0.6298], ["Zr", 0.6969, 0.4373, 0.6315], ["O", 0.6686, 0.7696, 0.7718], ["Sc", 0.5251, 0.9298, 0.5003], ["O", 0.7974, 0.6326, 0.6905], ["Sc", 0.2146, 0.1807, 0.52], ["O", 0.6701, 0.1673, 0.3242], ["Sc", 0.1806, 0.582, 0.6831], ["O", 0.1794, 0.3251, 0.3798], ["Zr", 0.9596, 0.5282, 0.4252], ["O", 0.4553, 0.9517, 0.5772], ["Sc", 0.8759, 0.9536, 0.3207], ["O", 0.4742, 0.8887, 0.797], ["O", 0.042, 0.1036, 0.4697], ["O", 0.7769, 0.7994, 0.3849], ["O", 0.2596, 0.1367, 0.3935], ["O", 0.135, 0.9264, 0.7361], ["O", 0.2866, 0.0496, 0.8327], ["O", 0.533, 0.2713, 0.3951], ["Sc", 0.6514, 0.5853, 0.7476], ["O", 0.4007, 0.3279, 0.4722], ["Sc", 0.9233, 0.4814, 0.289], ["O", 0.3865, 0.2924, 0.3077], ["O", 0.4676, 0.5511, 0.7287], ["Sc", 0.9938, 0.5887, 0.5923], ["Sc", 0.8504, 0.7018, 0.5064], ["O", 0.3895, 0.5464, 0.4349], ["O", 0.6621, 0.8776, 0.481], ["O", 0.2132, 0.1823, 0.6889], ["Sc", 0.785, 0.1964, 0.6467], ["O", 0.9203, 0.5971, 0.7864], ["Sc", 0.7609, 0.2557, 0.5233], ["O", 0.9478, 0.3877, 0.3625], ["Sc", 0.1318, 0.7999, 0.3239], ["Sc", 0.6269, 0.0765, 0.77], ["Zr", 0.564, 0.2669, 0.305], ["O", 0.924, 0.3796, 0.8211], ["O", 0.0526, 0.1223, 0.2812], ["O", 0.81, 0.7592, 0.278], ["Zr", 0.5993, 0.7054, 0.4279], ["Zr", 0.7687, 0.392, 0.7842], ["O", 0.3234, 0.0361, 0.6372], ["Sc", 0.5405, 0.9443, 0.3307], ["Sc", 0.0661, 0.293, 0.4512], ["O", 0.041, 0.922, 0.3442], ["Sc", 0.2565, 0.6499, 0.2649], ["O", 0.0171, 0.6318, 0.5043], ["O", 0.6462, 0.4778, 0.82], ["O", 0.3646, 0.5517, 0.8233], ["O", 0.7347, 0.4548, 0.2969], ["O", 0.8193, 0.6042, 0.5809], ["O", 0.9244, 0.9278, 0.6797], ["Sc", 0.6368, 0.423, 0.4535], ["O", 0.0445, 0.7918, 0.6272], ["O", 0.8931, 0.1234, 0.3622], ["Sc", 0.4762, 0.7236, 0.7738], ["O", 0.5391, 0.002, 0.4132], ["O", 0.8691, 0.1987, 0.4717], ["O", 0.2141, 0.8787, 0.4127], ["Sc", 0.7829, 0.202, 0.3916], ["O", 0.4153, 0.843, 0.2597], ["O", 0.3337, 0.7598, 0.485], ["Sc", 0.1842, 0.8265, 0.4952], ["O", 0.4211, 0.5903, 0.5622], ["Sc", 0.2061, 0.0996, 0.3053], ["Sc", 0.0784, 0.5728, 0.8066], ["O", 0.5582, 0.5001, 0.6243], ["O", 0.2973, 0.0443, 0.5017], ["O", 0.9285, 0.3179, 0.2527], ["O", 0.9907, 0.5521, 0.675], ["Sc", 0.4316, 0.209, 0.6955], ["O", 0.5617, 0.1303, 0.4977], ["O", 0.3726, 0.271, 0.7695], ["O", 0.5809, 0.525, 0.3812], ["Sc", 0.0859, 0.9773, 0.423], ["Sc", 0.8457, 0.0136, 0.5191], ["O", 0.9675, 0.228, 0.6714], ["O", 0.4412, 0.0542, 0.7326], ["O", 0.816, 0.5913, 0.4325], ["O", 0.1752, 0.5996, 0.5937], ["O", 0.4993, 0.7689, 0.3747], ["Sc", 0.2466, 0.5533, 0.5277], ["Sc", 0.4808, 0.4512, 0.5433], ["O", 0.2234, 0.4565, 0.2724], ["O", 0.2611, 0.4502, 0.6638], ["Sc", 0.0433, 0.2779, 0.3135], ["Sc", 0.0013, 0.7133, 0.715], ["Sc", 0.4537, 0.2356, 0.8382], ["O", 0.0298, 0.8578, 0.4876], ["Sc", 0.8184, 0.767, 0.6264], ["Sc", 0.1807, 0.1025, 0.777], ["O", 0.802, 0.0684, 0.7764], ["Zr", 0.4534, 0.1449, 0.5652], ["H", 0.6572, 0.8638, 0.2614], ["H", 0.8267, 0.7455, 0.2395], ["H", 0.2888, 0.4276, 0.2665], ["H", 0.8388, 0.239, 0.2516], ["H", 0.4163, 0.4229, 0.873], ["H", 0.6654, 0.5198, 0.8565], ["H", 0.3169, 0.5504, 0.8569], ["H", 0.2219, 0.765, 0.8925]]}, "structure_after_r2scan": {"lattice_angstrom": [[11.424, 0.0, 0.0], [-5.712, 9.894, 0.0], [0.0, 0.0, 23.673]], "sites_fractional": [["W", 0.06, 0.6565, 0.0592], ["Se", 0.7263, 0.3251, 0.9881], ["Se", 0.727, 0.3236, 0.1295], ["W", 0.2257, 0.9912, 0.0584], ["Se", 0.8934, 0.6575, 0.9888], ["Se", 0.8942, 0.6576, 0.1301], ["W", 0.0603, 0.1575, 0.0587], ["Se", 0.7266, 0.8236, 0.9887], ["Se", 0.7276, 0.8254, 0.1301], ["W", 0.2256, 0.4898, 0.059], ["Se", 0.8934, 0.1572, 0.9879], ["Se", 0.8935, 0.1575, 0.1291], ["W", 0.3943, 0.8242, 0.0585], ["Se", 0.0602, 0.491, 0.9879], ["Se", 0.0589, 0.4893, 0.1294], ["W", 0.3932, 0.3253, 0.0587], ["Se", 0.0592, 0.9907, 0.9879], ["Se", 0.0606, 0.9916, 0.1299], ["W", 0.5608, 0.6579, 0.0599], ["Se", 0.2268, 0.3243, 0.9881], ["Se", 0.2261, 0.3237, 0.1298], ["W", 0.7269, 0.9908, 0.0587], ["Se", 0.394, 0.6567, 0.9887], ["Se", 0.392, 0.6571, 0.1299], ["W", 0.56, 0.1579, 0.0586], ["Se", 0.2266, 0.8241, 0.9891], ["Se", 0.2279, 0.825, 0.129], ["W", 0.727, 0.4912, 0.0596], ["Se", 0.3933, 0.1585, 0.9882], ["Se", 0.3918, 0.1572, 0.1286], ["W", 0.894, 0.8247, 0.0593], ["Se", 0.5613, 0.4927, 0.9893], ["Se", 0.5599, 0.4904, 0.1304], ["W", 0.8933, 0.3241, 0.0583], ["Se", 0.5604, 0.9913, 0.9879], ["Se", 0.5601, 0.9915, 0.1289], ["O", 0.7199, 0.9492, 0.2845], ["O", 0.1966, 0.7245, 0.7413], ["Zr", 0.392, 0.3538, 0.3846], ["O", 0.8118, 0.3729, 0.4443], ["Zr", 0.4873, 0.6163, 0.6485], ["O", 0.414, 0.7385, 0.6865], ["Sc", 0.3107, 0.9064, 0.7865], ["Sc", 0.4663, 0.9428, 0.6613], ["O", 0.5507, 0.1735, 0.2322], ["O", 0.6341, 0.223, 0.8229], ["Sc", 0.7909, 0.6379, 0.3461], ["O", 0.3806, 0.2632, 0.5784], ["O", 0.6479, 0.4011, 0.721], ["O", 0.6725, 0.779, 0.656], ["Sc", 0.7856, 0.9355, 0.7158], ["O", 0.1905, 0.3482, 0.5327], ["O", 0.1127, 0.6459, 0.2533], ["O", 0.1287, 0.2341, 0.7858], ["O", 0.1058, 0.0974, 0.5852], ["O", 0.6533, 0.597, 0.491], ["O", 0.4071, 0.0356, 0.3261], ["O", 0.7883, 0.1132, 0.5664], ["O", 0.4093, 0.3375, 0.89], ["O", 0.6618, 0.0185, 0.6851], ["O", 0.1409, 0.5127, 0.4544], ["Zr", 0.1446, 0.9945, 0.6468], ["Sc", 0.9745, 0.2668, 0.762], ["O", 0.6031, 0.2367, 0.6353], ["Sc", 0.2946, 0.4065, 0.7559], ["Sc", 0.348, 0.7125, 0.4145], ["O", 0.7989, 0.2773, 0.7264], ["O", 0.1517, 0.4711, 0.7543], ["O", 0.9776, 0.6397, 0.3459], ["O", 0.8421, 0.851, 0.5487], ["O", 0.6296, 0.356, 0.5338], ["O", 0.8543, 0.3796, 0.5918], ["O", 0.2144, 0.9464, 0.2519], ["Sc", 0.3985, 0.9897, 0.2356], ["O", 0.2185, 0.7485, 0.8512], ["O", 0.2366, 0.689, 0.3475], ["Zr", 0.4163, 0.069, 0.4153], ["Sc", 0.155, 0.273, 0.6283], ["Zr", 0.7258, 0.4514, 0.6371], ["O", 0.6899, 0.7796, 0.7727], ["Sc", 0.5383, 0.9315, 0.5028], ["O", 0.8145, 0.6433, 0.6905], ["Sc", 0.2346, 0.1855, 0.5179], ["O", 0.666, 0.1498, 0.3411], ["Sc", 0.1962, 0.5851, 0.6819], ["O", 0.2086, 0.3398, 0.3798], ["Zr", 0.9871, 0.5444, 0.4224], ["O", 0.4918, 0.9743, 0.5796], ["Sc", 0.8957, 0.9599, 0.3171], ["O", 0.4904, 0.8954, 0.7946], ["O", 0.0633, 0.1136, 0.4673], ["O", 0.8045, 0.8109, 0.3844], ["O", 0.2718, 0.1337, 0.3913], ["O", 0.153, 0.9308, 0.7339], ["O", 0.3036, 0.0563, 0.8299], ["O", 0.54, 0.2723, 0.3952], ["Sc", 0.6771, 0.596, 0.7525], ["O", 0.409, 0.3417, 0.4696], ["Sc", 0.9435, 0.4883, 0.2867], ["O", 0.4075, 0.2875, 0.3034], ["O", 0.4913, 0.5564, 0.7328], ["Sc", 0.0109, 0.5904, 0.5897], ["Sc", 0.8671, 0.7063, 0.5056], ["O", 0.4166, 0.6018, 0.4532], ["O", 0.6812, 0.8918, 0.4753], ["O", 0.2338, 0.185, 0.6865], ["Sc", 0.8049, 0.2046, 0.6445], ["O", 0.9322, 0.6019, 0.7849], ["Sc", 0.7803, 0.2632, 0.5191], ["O", 0.9782, 0.4028, 0.3583], ["Sc", 0.1498, 0.8036, 0.3203], ["Sc", 0.6435, 0.083, 0.7692], ["Zr", 0.5807, 0.2611, 0.3053], ["O", 0.9412, 0.3862, 0.8214], ["O", 0.0768, 0.1297, 0.2775], ["O", 0.8205, 0.761, 0.2761], ["Zr", 0.6158, 0.7117, 0.4276], ["Zr", 0.7829, 0.3947, 0.7862], ["O", 0.3434, 0.0429, 0.634], ["Sc", 0.554, 0.9366, 0.3306], ["Sc", 0.0976, 0.3106, 0.4531], ["O", 0.0604, 0.9256, 0.3384], ["Sc", 0.2821, 0.6511, 0.2723], ["O", 0.0285, 0.6429, 0.5032], ["O", 0.658, 0.4788, 0.8255], ["O", 0.3792, 0.5638, 0.8242], ["O", 0.7492, 0.4483, 0.299], ["O", 0.8347, 0.6101, 0.5812], ["O", 0.944, 0.9356, 0.6783], ["Sc", 0.6572, 0.429, 0.4503], ["O", 0.0636, 0.7963, 0.6247], ["O", 0.9218, 0.1325, 0.3583], ["Sc", 0.4959, 0.7317, 0.7736], ["O", 0.4793, 0.9304, 0.415], ["O", 0.8955, 0.2102, 0.4689], ["O", 0.2144, 0.8751, 0.4138], ["Sc", 0.826, 0.2238, 0.3893], ["O", 0.4314, 0.8434, 0.2606], ["O", 0.3372, 0.7716, 0.4982], ["Sc", 0.1938, 0.8375, 0.498], ["O", 0.4408, 0.5897, 0.5673], ["Sc", 0.2246, 0.0962, 0.3006], ["Sc", 0.0931, 0.5794, 0.8053], ["O", 0.5755, 0.4955, 0.6262], ["O", 0.3211, 0.054, 0.5002], ["O", 0.9503, 0.3244, 0.2525], ["O", 0.9994, 0.5537, 0.6733], ["Sc", 0.4498, 0.2181, 0.6924], ["O", 0.5828, 0.1272, 0.4891], ["O", 0.3901, 0.2786, 0.7678], ["O", 0.5915, 0.5298, 0.3813], ["Sc", 0.0909, 0.9765, 0.4194], ["Sc", 0.8668, 0.0225, 0.5154], ["O", 0.9868, 0.2363, 0.6702], ["O", 0.4582, 0.0612, 0.73], ["O", 0.8363, 0.6001, 0.4295], ["O", 0.1895, 0.5976, 0.5946], ["O", 0.5181, 0.757, 0.3644], ["Sc", 0.2776, 0.5687, 0.5257], ["Sc", 0.5026, 0.4568, 0.5428], ["O", 0.251, 0.4589, 0.2697], ["O", 0.2811, 0.4532, 0.6677], ["Sc", 0.0733, 0.2864, 0.3107], ["Sc", 0.0178, 0.7192, 0.7131], ["Sc", 0.4668, 0.2442, 0.8374], ["O", 0.0429, 0.8734, 0.4894], ["Sc", 0.8352, 0.7761, 0.625], ["Sc", 0.1984, 0.1088, 0.7737], ["O", 0.8191, 0.0759, 0.7759], ["Zr", 0.4792, 0.1543, 0.5626], ["H", 0.6786, 0.871, 0.26], ["H", 0.8404, 0.7446, 0.2384], ["H", 0.3165, 0.4313, 0.2617], ["H", 0.8757, 0.2433, 0.2369], ["H", 0.4173, 0.4218, 0.8777], ["H", 0.6771, 0.5201, 0.8624], ["H", 0.3327, 0.5682, 0.8574], ["H", 0.2212, 0.7762, 0.8899]]}, "definitions": "The barrier for holes is the channel's valence edge less the insulator's, and that for electrons is the insulator's conduction edge less the channel's. By our own rule, the glass's valence edge passes over one filled level for every 20 anions, which in oxides usually puts it 0.2 to 0.7 eV under the highest, and with nitrogen can put it further. Its conduction edge passes over up to as many empty levels that are spread over fewer than ten atoms.", "run_times": ["r²SCAN and HSE06 on the channel in our DFT code, 2 runs (3 to 12 atoms): 24 to 45 s each on 16 vCPUs (AMD EPYC, Intel Xeon).", "melt, quench and vibrations of the glass with PET-MAD, 6 runs (104 atoms): 4,457 to 4,699 s each on 4 vCPUs (AMD EPYC).", "r²SCAN relaxation of the glass in our DFT code, 6 runs (104 atoms): 127 to 470 s each on 16 vCPUs (AMD EPYC, Intel Xeon).", "levels of the glass in our DFT code, once with HSE06 and twice with dielectric-dependent PBE0, 6 runs (104 atoms): 220 to 714 s each on 16 vCPUs (AMD EPYC, Intel Xeon).", "melt and quench of the film with PET-MAD, 16 runs (142 atoms): 1,875 to 2,496 s each on 4 vCPUs (AMD EPYC).", "relaxation of the sheet on the film with PET-MAD and D3, 16 runs (178 atoms): 267 to 753 s each on 4 vCPUs (AMD EPYC, Intel Xeon).", "r²SCAN+rVV10 relaxation of the stack in our DFT code, 16 runs (178 atoms): 90 to 401 s each on 16 vCPUs (AMD EPYC, Intel Xeon)."]}